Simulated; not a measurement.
{"material": "amorphous SiO₂/largely crystalline HfO₂ with an oxide layer of Th, at 3.6×10¹⁴ cations/cm²", "family": "thinner and thicker dipole layers between amorphous silica and largely crystalline hafnia", "design": {"dopant": "Th", "codopant": null, "share": 50, "cations": 4}, "added_cations_1e14_per_cm2": {"Th": 3.63}, "method": "Learned potentials made this structure. NEP89 quenched the two films, and PET-MAD relaxed them, and then, with every mass set to 25 u, melted the middle of the stack at 5000 K, held it at 3200 K for 4.5 ps, cooled it to 1400 K in 9 ps and then to 100 K, and relaxed it. r²SCAN at 500 eV (PAW, Γ point, dipole correction) then relaxed it for up to 12 steps, towards 0.12 eV/Å. Atoms tagged 0 stayed where the potentials put them, and those tagged 2 moved as one body. The undoped stacks' and crystalline oxides' values were calculated beforehand in the DFT code, with the same PAW files. A threshold shift is the vacuum step of a blank, which is the same stack with a layer of HfO₂, less this stack's. The blank's layer has as many cations as this one. What HSE06 adds to the blank is taken from a blank with eight. No cell was tested for whether bonds still join the silica to the hafnia.", "check_against_measurements": "At this dose the method failed its check. With La, Al and Y, mean shifts from the blank were 0.165 V off, where predicting no shift gives 0.166, though the three came out in the measured order. From the stack with no layer, which wasn't the check's zero, they were 0.05 V off. The measured values were interpolated or scaled from other doses, and the other elements and quantities are unchecked at this one. No measured shift was compared for Th.", "limits": "There is no silicon channel, gate metal or fixed charge, and the layer was put at the interface by hand. The potentials have no explicit long-range electrostatics. PET-MAD's energies favour large dipoles more than r²SCAN's do, so it probably exaggerates differences between layers. The slab's free faces can set its gap. The melt's height is fixed by an assumed volume for each oxide, which the added thickness mostly repeats.", "note": "This is one small glass. Its step scatters from glass to glass by 0.6 to 1.2 V, depending on the layer, so only the mean of many is a prediction. A state's shares are as the DFT code divides it among the atoms, and another division would give other shares.", "zero_of_the_shifts": "The blank only adds HfO₂ to HfO₂, which should shift nothing, yet its vacuum step lies 0.21 ± 0.05 V from that of the stack with no layer, for an unknown cause. So the zero of these shifts is unsure by about that much, and those from the blank were mostly more negative than the measured ones.", "threshold_shift_of_all_cells_V": {"mean": -0.391, "standard_error": 0.071, "cells": 128, "mean_from_the_stack_with_no_layer": -0.178}, "r2SCAN": {"vacuum_step_hafnia_less_silica_eV": -0.924, "slab_gap_eV": 4.39, "highest_filled_state_shares": {"O": 0.94, "Si": 0.01, "Hf": 0.03, "Th": 0.02}, "lowest_empty_state_shares": {"O": 0.39, "Si": 0.0, "Hf": 0.61, "Th": 0.0}, "threshold_shift_V": -0.447, "largest_force_left_eV_per_angstrom": 0.107, "dopants": {"Th": {"effective_coordination_number": 6.73, "oxygen_bond_angstrom": 2.404, "share_of_its_oxygens_on_Si": 0.48, "share_of_its_oxygens_on_Hf": 0.85}}, "Si_O_Si_bridges": 40, "oxygens_on_one_Si": 16, "O_O_bonds": 0}, "structure_from_the_learned_potentials": {"cell_angstrom": [10.5, 10.5, 28.0], "elements": "O O O O O O O O O Si O O Si Si O Si Si Si O O O O O O O Si O O O O O Si O O O O O O O O O O Si Si Si O Si O O O Si O O O Si Si O O Si Si Si O Si O Si Si O O Si O Si Si O Hf O O O O O O O Hf Hf O O O Hf Hf O Hf O O O Hf Hf O Hf O O O Hf O O O O O O Hf O O O O Hf O O Hf O Hf Hf O O O O Hf O Hf O O O O O Hf O Hf Hf O Hf Hf O Hf O Hf O O O Th O O Th O O O O O Th Th", "tags": "100100010010101110101101110110001101111000110010000000101110111110110000222121121221112121122211111112121211212221111122122112111222221221222122111111111111", "positions_angstrom": [[1.834, 1.519, 10.488], [7.977, 2.748, 6.803], [0.426, 9.484, 7.385], [5.869, 7.803, 12.702], [2.584, 2.646, 5.675], [4.185, 0.449, 6.136], [9.515, 9.741, 5.198], [1.776, 5.905, 9.865], [2.039, 4.202, 7.701], [7.746, 1.691, 7.998], [9.714, 9.739, 12.343], [6.371, 1.012, 7.541], [2.702, 0.809, 9.321], [0.568, 9.525, 5.758], [5.514, 6.791, 15.11], [5.37, 5.334, 9.539], [8.46, 5.898, 11.718], [9.56, 9.828, 8.173], [7.261, 0.441, 12.169], [1.297, 8.131, 5.261], [8.612, 5.833, 10.119], [4.346, 1.01, 9.488], [8.597, 4.931, 5.561], [7.534, 7.277, 17.085], [7.603, 1.947, 9.711], [1.976, 6.94, 11.107], [0.085, 3.268, 6.173], [6.749, 9.164, 14.817], [5.82, 6.778, 10.18], [8.351, 9.051, 7.417], [9.152, 0.88, 8.003], [5.559, 10.349, 6.794], [1.609, 6.11, 12.425], [9.002, 7.464, 11.803], [2.138, 6.81, 7.437], [2.874, 9.661, 9.428], [9.52, 9.328, 9.706], [6.914, 5.671, 19.164], [6.335, 2.693, 12.059], [9.245, 4.48, 8.145], [2.243, 1.184, 7.827], [7.773, 6.522, 7.512], [9.899, 8.709, 11.152], [5.119, 7.754, 11.282], [9.147, 3.828, 6.637], [1.614, 5.299, 5.378], [5.774, 4.213, 12.106], [8.038, 7.598, 5.176], [1.598, 0.23, 5.425], [6.657, 4.666, 8.772], [1.607, 3.85, 6.183], [4.051, 5.562, 8.695], [10.165, 6.702, 6.541], [6.602, 9.758, 5.654], [7.611, 1.84, 11.38], [1.216, 6.734, 6.102], [9.493, 8.994, 15.355], [2.341, 9.234, 16.378], [4.518, 9.861, 9.403], [2.69, 1.112, 6.258], [6.597, 7.61, 14.191], [3.54, 7.369, 11.319], [2.01, 1.704, 12.106], [5.244, 9.268, 10.705], [3.55, 2.638, 16.181], [8.066, 5.465, 8.693], [4.913, 4.373, 10.742], [8.965, 2.366, 12.163], [8.619, 6.443, 6.139], [5.19, 9.317, 8.026], [2.451, 5.576, 8.449], [8.099, 9.102, 5.805], [5.572, 3.933, 21.007], [4.102, 7.434, 22.394], [2.806, 2.187, 22.769], [3.405, 6.05, 17.197], [5.249, 9.183, 22.82], [7.519, 3.99, 17.088], [0.627, 0.454, 15.576], [8.102, 3.935, 20.817], [2.891, 3.942, 15.415], [6.688, 5.683, 21.298], [1.438, 2.187, 21.294], [8.191, 0.418, 17.042], [3.749, 1.498, 15.048], [7.009, 5.268, 12.1], [1.439, 9.185, 21.292], [1.606, 5.393, 16.454], [10.5, 2.183, 22.821], [0.433, 2.096, 16.951], [9.533, 5.075, 12.585], [2.807, 9.188, 22.767], [2.806, 5.69, 22.768], [4.102, 0.434, 22.397], [8.632, 3.998, 18.762], [8.023, 6.897, 14.126], [3.707, 7.863, 15.879], [7.244, 9.251, 19.06], [0.714, 4.873, 14.547], [7.158, 2.112, 19.02], [2.24, 10.354, 14.428], [2.852, 7.435, 20.81], [0.366, 0.348, 18.065], [5.247, 5.683, 22.82], [2.396, 2.182, 17.207], [8.056, 5.686, 22.774], [4.949, 3.193, 16.833], [6.664, 1.983, 17.004], [0.322, 3.936, 21.008], [5.514, 0.375, 16.97], [0.323, 7.436, 21.007], [0.0, 9.185, 22.82], [9.353, 7.435, 22.4], [9.71, 2.303, 18.695], [0.395, 4.098, 17.279], [2.796, 4.92, 13.603], [0.799, 1.273, 13.121], [8.513, 7.271, 18.811], [4.101, 3.933, 22.398], [8.102, 0.435, 20.815], [9.813, 2.532, 15.057], [8.058, 2.187, 22.775], [8.104, 7.434, 20.816], [10.363, 3.373, 13.359], [9.762, 8.814, 18.538], [6.689, 2.186, 21.3], [5.047, 8.07, 17.362], [2.676, 6.523, 14.774], [3.229, 0.783, 12.632], [2.852, 0.436, 20.811], [5.574, 0.436, 21.008], [9.355, 0.434, 22.398], [0.323, 0.435, 21.004], [1.437, 5.687, 21.294], [0.372, 9.201, 16.808], [5.249, 2.184, 22.824], [6.69, 9.185, 21.297], [8.943, 0.344, 18.884], [5.576, 7.434, 21.007], [9.352, 3.934, 22.401], [8.058, 9.188, 22.773], [6.62, 9.252, 17.103], [2.849, 3.936, 20.813], [10.499, 5.686, 22.822], [4.718, 4.458, 13.284], [5.781, 5.661, 17.201], [6.981, 1.565, 14.914], [1.899, 3.323, 12.486], [5.476, 0.51, 13.72], [0.917, 8.146, 10.977], [0.515, 7.082, 16.406], [1.275, 8.817, 13.812], [4.049, 9.32, 14.433], [9.631, 5.69, 19.01], [10.327, 7.148, 14.084], [9.068, 0.37, 14.128]]}, "structure_after_r2SCAN": {"cell_angstrom": [10.5, 10.5, 28.0], "elements": "O O O O O O O O O Si O O Si Si O Si Si Si O O O O O O O Si O O O O O Si O O O O O O O O O O Si Si Si O Si O O O Si O O O Si Si O O Si Si Si O Si O Si Si O O Si O Si Si O Hf O O O O O O O Hf Hf O O O Hf Hf O Hf O O O Hf Hf O Hf O O O Hf O O O O O O Hf O O O O Hf O O Hf O Hf Hf O O O O Hf O Hf O O O O O Hf O Hf Hf O Hf Hf O Hf O Hf O O O Th O O Th O O O O O Th Th", "tags": "100100010010101110101101110110001101111000110010000000101110111110110000222121121221112121122211111112121211212221111122122112111222221221222122111111111111", "positions_angstrom": [[1.814, 1.516, 10.438], [7.977, 2.748, 6.803], [0.426, 9.484, 7.385], [5.974, 7.8, 12.592], [2.584, 2.646, 5.675], [4.185, 0.449, 6.136], [9.515, 9.741, 5.198], [1.772, 5.893, 9.858], [2.039, 4.202, 7.701], [7.746, 1.691, 7.998], [9.819, 9.737, 12.325], [6.371, 1.012, 7.541], [2.706, 0.8, 9.306], [0.568, 9.525, 5.758], [5.641, 6.745, 14.962], [5.378, 5.34, 9.526], [8.51, 5.91, 11.737], [9.56, 9.828, 8.173], [7.35, 0.403, 12.048], [1.297, 8.131, 5.261], [8.604, 5.832, 10.12], [4.345, 1.019, 9.471], [8.597, 4.931, 5.561], [7.684, 7.203, 16.916], [7.629, 1.982, 9.674], [2.029, 6.939, 11.078], [0.085, 3.268, 6.173], [6.908, 9.1, 14.688], [5.858, 6.799, 10.098], [8.351, 9.051, 7.417], [9.152, 0.88, 8.003], [5.559, 10.349, 6.794], [1.682, 6.099, 12.388], [9.131, 7.453, 11.74], [2.138, 6.81, 7.437], [2.885, 9.658, 9.408], [9.55, 9.332, 9.698], [7.123, 5.571, 18.989], [6.398, 2.663, 11.992], [9.245, 4.48, 8.145], [2.243, 1.184, 7.827], [7.773, 6.522, 7.512], [9.989, 8.718, 11.126], [5.171, 7.758, 11.208], [9.147, 3.828, 6.637], [1.614, 5.299, 5.378], [5.843, 4.181, 12.077], [8.038, 7.598, 5.176], [1.598, 0.23, 5.425], [6.657, 4.666, 8.772], [1.607, 3.85, 6.183], [4.051, 5.562, 8.695], [10.165, 6.702, 6.541], [6.602, 9.758, 5.654], [7.693, 1.829, 11.331], [1.216, 6.734, 6.102], [9.642, 8.887, 15.268], [2.512, 9.203, 16.267], [4.522, 9.875, 9.392], [2.69, 1.112, 6.258], [6.72, 7.566, 14.053], [3.602, 7.351, 11.262], [2.082, 1.697, 12.04], [5.262, 9.295, 10.69], [3.691, 2.557, 16.054], [8.066, 5.465, 8.693], [4.925, 4.404, 10.756], [9.045, 2.351, 12.103], [8.619, 6.443, 6.139], [5.19, 9.317, 8.026], [2.451, 5.576, 8.449], [8.099, 9.102, 5.805], [5.788, 3.83, 20.828], [4.319, 7.33, 22.216], [3.023, 2.083, 22.591], [3.59, 5.963, 17.084], [5.465, 9.08, 22.641], [7.678, 3.909, 16.915], [0.75, 0.381, 15.476], [8.318, 3.831, 20.638], [2.969, 3.836, 15.3], [6.905, 5.58, 21.119], [1.654, 2.083, 21.116], [8.358, 0.335, 16.846], [3.882, 1.421, 14.918], [7.058, 5.239, 12.059], [1.656, 9.082, 21.114], [1.78, 5.328, 16.377], [10.716, 2.08, 22.642], [0.616, 2.027, 16.846], [9.612, 5.044, 12.528], [3.024, 9.085, 22.588], [3.022, 5.586, 22.59], [4.318, 0.33, 22.218], [8.806, 3.937, 18.578], [8.116, 6.804, 13.898], [3.846, 7.825, 15.748], [7.421, 9.158, 18.888], [0.828, 4.836, 14.477], [7.341, 2.009, 18.846], [2.348, 10.306, 14.308], [3.068, 7.332, 20.631], [0.54, 0.279, 17.949], [5.463, 5.579, 22.641], [2.582, 2.084, 17.118], [8.273, 5.583, 22.595], [5.1, 3.127, 16.658], [6.811, 1.915, 16.83], [0.538, 3.832, 20.829], [5.668, 0.309, 16.85], [0.539, 7.332, 20.828], [0.217, 9.082, 22.641], [9.569, 7.331, 22.221], [9.87, 2.23, 18.54], [0.577, 4.023, 17.193], [2.895, 4.869, 13.514], [0.911, 1.263, 13.08], [8.692, 7.197, 18.629], [4.317, 3.829, 22.219], [8.319, 0.332, 20.637], [9.937, 2.486, 14.989], [8.275, 2.084, 22.596], [8.32, 7.33, 20.637], [10.449, 3.35, 13.292], [9.945, 8.741, 18.423], [6.906, 2.082, 21.121], [5.195, 8.005, 17.21], [2.802, 6.45, 14.704], [3.32, 0.765, 12.494], [3.068, 0.332, 20.632], [5.79, 0.332, 20.829], [9.571, 0.33, 22.22], [0.54, 0.332, 20.825], [1.654, 5.583, 21.115], [0.547, 9.129, 16.698], [5.465, 2.081, 22.646], [6.906, 9.081, 21.118], [9.105, 0.275, 18.708], [5.792, 7.331, 20.828], [9.568, 3.831, 22.223], [8.274, 9.084, 22.594], [6.761, 9.185, 16.951], [3.066, 3.832, 20.635], [10.716, 5.582, 22.644], [4.821, 4.388, 13.29], [5.941, 5.586, 17.037], [7.103, 1.488, 14.763], [1.99, 3.315, 12.389], [5.563, 0.433, 13.559], [1.01, 8.174, 10.931], [0.694, 7.022, 16.341], [1.427, 8.744, 13.73], [4.169, 9.258, 14.284], [9.813, 5.624, 18.825], [10.462, 7.074, 14.027], [9.165, 0.334, 14.13]]}, "run_times": ["melt and quench of 2 cells with the learned potential PET-MAD, 64 runs (156 atoms): 2,173 to 4,870 s each on 4 vCPUs (AMD EPYC, Intel Xeon).", "r²SCAN relaxation, 128 runs (156 atoms): 116 to 802 s each on 16 vCPUs (AMD EPYC, Intel Xeon).", "HSE06 single point, 4 runs (156 atoms): 356 to 681 s each on 16 vCPUs (AMD EPYC, Intel Xeon)."]}